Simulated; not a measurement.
{"fragment": "CH3CH2C", "formula": "C3H5", "face": "tetragonal MoSi₂(110)", "about": "Part of a network of reactions for the thermal atomic layer deposition of MoSi2 on itself. The slab was cut from the crystal at rev-vdW-DF2's lattice (a = 3.215, c = 7.867 Å), and is 6.8 Å thick, with its lowest 50% of atoms held and Mo and Si outermost. In rev-vdW-DF2 its surface energy is 8% above that of the lowest face that was tried, (112), at chemical potentials midway between those of the film's equilibria with its two neighbouring solids. In rev-vdW-DF2's tests of this slab with Cl, CO and an adatom, a finer k-mesh than the energies' moved an energy of adsorption by up to 0.005 eV (0.2%), a wider cell (where the site was the same) by 0.007 eV (0.3%), and more held layers by 0.04 eV (2.1%), where the percentages are of those energies' mean size. The film is taken to be this form of the crystal, though it may grow in another, or be amorphous.", "method": "Plane-wave PAW DFT. rev-vdW-DF2 made the structures and vibrations, from starts that learned potentials proposed, and r²SCAN+rVV10, optB88-vdW and RPBE are single points on those structures. optB88-vdW is close kin to rev-vdW-DF2, so their agreement shows little, and RPBE has no dispersion, so it binds large fragments too weakly. A star marks what is adsorbed. Each fragment is alone in its cell on a clean face, where a film that grows is crowded and rough. Energies are electronic, with no zero-point energy unless they say so. The slab is Mo28Si56, with its lowest 42 atoms held, in a cell of 1.25 nm² by 25 Å, with a dipole correction. Its k-mesh is 2×2 shifted for structures and 3×3 for energies, which are extrapolated from a Gaussian smearing of 0.2 eV. Each energy had a search for lower electronic states. rev-vdW-DF2's also tested for a magnet, and the other methods have spin only where it found one. Free molecules and solids were relaxed in rev-vdW-DF2 too, in cells and meshes of their own, and each method has one cutoff for them and the slab. Atoms count as bonded within 1.22 times the sum of their covalent radii plus 0.1 Å, and hollows of different stacking aren't told apart. Wavenumbers are with the slab held still, so by the reduced mass the stretch of a bond to one of its atoms is too low, by up to about half where that atom is much the lighter.", "search": "The learned potential PET-MAD relaxed 112 starts, which were made by docking it at random sites. It then tried 64 changes to the lowest. Another learned potential relaxed 144 more starts. DFT relaxed 4 of the proposed structures.", "known_errors": ["Against 9 binding energies of H, O and small molecules on Ru, Rh and Ir, derived from measurements, the mean absolute error was 0.33 eV (29% of the mean size) in rev-vdW-DF2, 0.49 (43%) in r²SCAN+rVV10, 0.33 (29%) in optB88-vdW and 0.29 (25%) in RPBE. In rev-vdW-DF2, all of them were too strong. RPBE's error is mostly that of NH₃ and two alkanes, which it binds too weakly or not at all. In rev-vdW-DF2, 7 differences between them of over 0.2 eV (0.61 on average) were 25% off, and 100% had the right sign. So rev-vdW-DF2 missed our pass mark (0.2 eV and 25%, with differences under 50% off and 85% right in sign). Trends between faces are barely tested. No measured case had a halogen, a precursor or a large ligand, or was on Mo or a compound.", "A random 75 early fragments were searched again, about three times as hard and from another seed. In rev-vdW-DF2 that found a state over 0.1 eV lower (3% of a mean formation energy) in 6 of them, by at most 0.8 eV. The larger ones among them had had about 50 to 65 starts on PET-MAD, where later ones have 112."], "first_starts_that_became_something_else_on_PET-MAD": {"CH3CHCH*": 3}, "formation_energy_eV": {"reaction": "3 CH4(g) → CH3CH2C* + 3.5 H2(g)", "rev-vdW-DF2": 1.45, "r²SCAN+rVV10": 1.66, "optB88-vdW": 1.43, "RPBE": 2.4, "range": "0.97 eV, 56% of their mean size (0.23 eV without RPBE)", "signs": "agree"}, "in_rev-vdW-DF2": {"bonded": "C to 2 Mo and 2 Si", "bonds_to_the_slab_Å": {"C1–Si(s)": [1.86, 1.86], "C1–Mo(s)": [2.55, 2.63]}, "own_bonds_Å": {"C1–C2": 1.51, "C2–H3": 1.11, "C2–H4": 1.11, "C2–C5": 1.53, "C5–H6": 1.1, "C5–H7": 1.11, "C5–H8": 1.1}, "bader_charge_e": -1.63, "bader_charges_e": {"C1": -1.68, "C2": 0.07, "H3": -0.01, "H4": -0.01, "C5": 0.02, "H6": -0.01, "H7": -0.02, "H8": -0.0}, "work_function_eV": {"clean": 4.45, "with_it": 4.28}, "d_band_centre_of_the_bonded_atoms_when_clean_eV": -0.11, "largest_move_of_a_slab_atom_Å": 0.14, "wavenumbers_cm-1": "36 67 135 173 265 358 496 619 777 916 1031 1061 1109 1238 1280 1351 1419 1434 1438 2892 2897 2920 2972 3001", "structure_Å": "C1 0.00 0.00 1.20; C2 0.03 0.00 2.71; H3 1.01 -0.37 3.06; H4 -0.72 -0.71 3.10; C5 -0.25 1.39 3.31; H6 -1.26 1.73 3.05; H7 0.48 2.13 2.92; H8 -0.15 1.38 4.41; Si(s) 1.39 -0.22 -0.02; Si(s) -1.38 0.31 -0.01; Mo(s) -0.42 -2.17 -0.08; Mo(s) 0.44 2.26 -0.08"}, "run_times": ["a search for a fragment's poses with the learned potential PET-MAD (92 atoms): 961 s on 16 vCPUs (Intel Xeon).", "relaxations with a learned potential, and not DFT (92 atoms): 18 s on one shared H100.", "rev-vdW-DF2 relaxation of a slab, 5 runs (84 to 92 atoms): 23 to 505 s each on 16 vCPUs (AMD EPYC, Intel Xeon).", "rev-vdW-DF2 single point on a slab, with a search for lower electronic states, 3 runs (84 to 92 atoms): 23 to 313 s each on 16 vCPUs (AMD EPYC).", "r²SCAN+rVV10 single point on a slab, with a search for lower electronic states, 2 runs (84 to 92 atoms): 89 to 161 s each on 16 vCPUs (AMD EPYC).", "optB88-vdW single point on a slab, with a search for lower electronic states, 2 runs (84 to 92 atoms): 34 to 55 s each on 16 vCPUs (AMD EPYC).", "RPBE single point on a slab, with a search for lower electronic states, 2 runs (84 to 92 atoms): 37 to 54 s each on 16 vCPUs (AMD EPYC, Intel Xeon).", "rev-vdW-DF2 force constants of an adsorbate by finite differences in the DFT code, 2 runs (92 atoms): 676 to 1,893 s each on 16 vCPUs (Intel Xeon)."]}